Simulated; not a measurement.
{"formula": "La4MgIn3", "space_group": "I4/mmm", "property": "plasma frequency and Fermi velocity", "method": {"name": "r²SCAN", "program": "The DFT code and BoltzTraP2 26.3.1", "known_error": "In our tests on 28 metals, its plasma frequencies missed the measured ones by 13% in the median and were mostly too high, most of all in the magnets Fe and FeSn, at 1.7 and 2.6 times the measured."}, "notes": ["BoltzTraP2 interpolated the bands from 525 irreducible k-points. The sums over the Fermi surface are at 300 K, without spin–orbit coupling. The plasma frequency is Drude's, unscreened. All electrons are taken to have one mean free path λ, which isn't calculated. Correlations that make electrons heavier are left out."], "structure": {"cell": {"a": 5.575, "c": 16.029}, "sites": [["La", "8g", 0, 0.5, 0.1256], ["Mg", "2a", 0, 0, 0], ["In", "2b", 0, 0, 0.5], ["In", "4e", 0, 0, 0.247]], "relaxed_in": "r²SCAN", "starting_structure": "a calculated one from the Alexandria database"}, "values": {"plasma_frequency_eV": 2.45, "rms_fermi_velocity_1e5_m_per_s": 2.83, "resistivity_times_mean_free_path_1e-16_ohm_m2": 27.0, "lowest_plasma_frequency_eV": 2.43, "highest_plasma_frequency_eV": 2.49, "resistivity_times_mean_free_path_along_best_axis_1e-16_ohm_m2": 26.1, "resistivity_times_mean_free_path_along_worst_axis_1e-16_ohm_m2": 29.0}, "ground_state": {"method": "r²SCAN", "program": "dft", "energy_above_hull_meV_per_atom": 36, "magnetic_order": "none"}, "notes_on_the_results": {"notes": ["The plasma frequency is 2.43 eV in the ab plane and 2.49 along c, with a root mean square of 2.45. On their own k-mesh, these sums have 0.89 states per eV and atom at the Fermi level.", "The resistivity times λ is 26.1 × 10⁻¹⁶ Ω m² in the ab plane and 29.0 along c, with a harmonic mean of 27.0."]}, "run_times": {"this_property": ["r²SCAN single point with band energies, 2 runs (8 atoms, 200 k-points): 18 s (bands at 38 k-points) and 29 s (bands at 87 k-points) on 4 vCPUs (AMD EPYC).", "r²SCAN single point with band energies, 5 runs (8 atoms, 200 k-points): from 11 s (bands at 210 k-points) to 24 s (bands at 320 k-points) on 16 vCPUs (AMD EPYC), summing to 91 s.", "BoltzTraP2, band interpolation and Boltzmann transport, 4 runs (8 atoms, 7 bands): from 3 s (38 irreducible k-points) to 5 s (525 irreducible k-points) on 4 vCPUs (AMD EPYC), summing to 17 s.", "Together these used 29 vCPU-minutes."]}}